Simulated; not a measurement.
{"formula": "Ti3Rh3Ga2", "space_group": "R3m", "property": "plasma frequency and Fermi velocity", "method": {"name": "r²SCAN", "program": "The DFT code and BoltzTraP2 26.3.1", "known_error": "In our tests on 28 metals, its plasma frequencies missed the measured ones by 13% in the median and were mostly too high, most of all in the magnets Fe and FeSn, at 1.7 and 2.6 times the measured."}, "notes": ["BoltzTraP2 interpolated the bands from 1248 irreducible k-points. The sums over the Fermi surface are at 300 K, without spin–orbit coupling. The plasma frequency is Drude's, unscreened. All electrons are taken to have one mean free path λ, which isn't calculated. Correlations that make electrons heavier are left out.", "These are the figures of the magnetic order that is given, and can change much with that order.", "The remaining notes are on the crystal's structure and ground state.", "r²SCAN can give a metal moments that are too large, or that the real one lacks, and can choose the wrong order."], "caution": "Some of these results are doubtful; see the notes after them.", "values": {"plasma_frequency_eV": 0.8, "rms_fermi_velocity_1e5_m_per_s": 1.59, "resistivity_times_mean_free_path_1e-16_ohm_m2": 161, "lowest_plasma_frequency_eV": 0.72, "highest_plasma_frequency_eV": 0.94, "resistivity_times_mean_free_path_along_best_axis_1e-16_ohm_m2": 129, "resistivity_times_mean_free_path_along_worst_axis_1e-16_ohm_m2": 185, "spin_polarisation_of_current_percent": 64}, "structure": {"cell": {"a": 4.332, "c": 21.368}, "sites": [["Ti", "3a", 0, 0, 0], ["Ti", "3a", 0, 0, 0.1264], ["Ti", "3a", 0, 0, 0.5046], ["Rh", "3a", 0, 0, 0.3762], ["Rh", "3a", 0, 0, 0.6276], ["Rh", "3a", 0, 0, 0.8777], ["Ga", "3a", 0, 0, 0.254], ["Ga", "3a", 0, 0, 0.7499]], "relaxed_in": "r²SCAN", "starting_structure": "a calculated one from the Alexandria database"}, "ground_state": {"method": "r²SCAN", "program": "dft", "energy_above_hull_meV_per_atom": 15, "magnetic_order": "ferromagnetic", "kind_of_order_is_decided_in_this_method": false}, "notes_on_the_results": {"notes": ["The plasma frequency is 0.72 eV in the ab plane and 0.94 along c, with a root mean square of 0.80.", "The resistivity times λ is 185 × 10⁻¹⁶ Ω m² in the ab plane and 129 along c, with a harmonic mean of 161.", "The mean plasma frequency is 0.72 eV for the majority spin and 0.34 eV for the minority spin, which add in squares. In these sums the two spins have 0.04 and 0.10 states per eV and atom, with root-mean-square velocities of 2.74 and 0.80 × 10⁵ m/s. With one relaxation time, the current's spin polarisation is 64%, in favour of the majority spin.", "In this method it has few carriers, whose number rests on a slight overlap of the bands, so these figures are only rough.", "The remaining notes are on the crystal's structure and ground state.", "The magnetic order is undecided, since the lowest states are too close to rank with confidence."]}, "run_times": {"this_property": ["r²SCAN single point with band energies, 8 runs (8 atoms, 1,024 k-points, spin-polarised): from 19 s (bands at 88 k-points) to 37 s (bands at 624 k-points) on 16 vCPUs (AMD EPYC), summing to 4.1 min.", "BoltzTraP2, band interpolation and Boltzmann transport, 4 runs (8 atoms, 11 bands): from 4 s (88 irreducible k-points) to 13 s (1,248 irreducible k-points) on 4 vCPUs (AMD EPYC), summing to 30 s.", "Together these used 68 vCPU-minutes."]}}